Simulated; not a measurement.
{"material": "amorphous Zn₅₈Sn₄₂ oxide", "nominal_atomic_percent": {"O": 58.68, "Sn": 17.36, "Zn": 23.97}, "how_its_cells_were_made": "The learned potential PET-MAD-S 1.6 cooled 6 melts of about 100 atoms (starting temperature 2900 to 3700 K) at 64 to 82 K/ps, with its pressure corrected to DFT's, to 45% of their starting temperature, and then to 300 K in a few ps. VASP, in r²SCAN+rVV10 without spin, then relaxed each glass's atoms and volume at 0 K. Springs kept the hot anions from pairing. So fast a quench leaves more disorder than a real glass has, and the composition may really crystallise or unmix.", "cell": "Number 1 of 6. One cell's values scatter about the glass's.", "atoms_in_the_cell": {"O": 58, "Sn": 17, "Zn": 24}, "structure": {"method": "A learned potential's quench, last relaxed in r²SCAN+rVV10 by our DFT code.", "cubic_cell_side_angstrom": 10.684, "positions_angstrom": {"O": [[8.61, 8.87, 4.47], [0.69, 10.09, 2.84], [6.27, 9.43, 2.82], [9.0, 8.29, 7.54], [9.04, 7.15, 10.1], [5.62, 0.9, 4.54], [7.94, 6.56, 1.94], [2.91, 5.39, 10.16], [0.62, 0.97, 5.29], [7.63, 5.01, 8.89], [9.89, 1.26, 0.11], [4.15, 5.58, 7.63], [5.89, 3.58, 3.43], [0.53, 8.91, 5.83], [2.94, 0.43, 6.84], [2.02, 2.91, 8.32], [3.78, 8.4, 6.38], [4.15, 3.06, 6.21], [3.58, 8.04, 9.44], [7.98, 3.7, 0.94], [1.0, 7.72, 0.68], [6.68, 6.52, 4.71], [7.66, 2.03, 8.39], [6.1, 6.67, 10.04], [2.76, 4.66, 2.05], [6.87, 1.2, 0.28], [10.44, 5.35, 0.99], [10.59, 7.01, 3.25], [8.19, 0.76, 2.7], [4.39, 2.06, 1.36], [1.11, 8.9, 8.3], [10.54, 0.85, 8.04], [6.5, 7.41, 7.57], [0.94, 3.9, 4.4], [9.08, 4.22, 3.88], [0.6, 5.98, 8.48], [3.39, 9.92, 4.23], [10.47, 2.22, 2.73], [6.28, 9.2, 10.44], [5.48, 0.9, 7.2], [1.82, 2.75, 0.42], [9.3, 6.35, 6.0], [6.9, 3.97, 6.21], [5.36, 4.62, 1.0], [9.9, 3.58, 6.39], [9.88, 3.44, 9.23], [2.77, 2.15, 3.68], [9.11, 9.28, 1.3], [3.86, 5.4, 4.63], [3.52, 9.38, 1.0], [7.63, 10.08, 8.53], [1.68, 0.23, 10.31], [4.75, 3.27, 9.26], [6.44, 9.4, 5.72], [4.79, 7.23, 2.2], [4.23, 0.61, 9.39], [8.41, 1.19, 5.51], [1.3, 6.34, 5.84]], "Sn": [[1.06, 10.47, 6.9], [8.42, 3.76, 7.63], [1.93, 8.96, 10.14], [0.12, 7.4, 7.2], [9.98, 0.37, 1.85], [10.03, 2.43, 4.78], [10.53, 5.55, 4.65], [4.82, 7.88, 0.3], [4.55, 10.18, 5.86], [3.66, 3.75, 0.33], [6.21, 0.6, 9.18], [9.72, 7.33, 1.36], [7.38, 10.5, 4.26], [0.67, 1.99, 9.59], [7.71, 7.73, 5.96], [7.6, 8.09, 9.12], [3.78, 2.04, 7.91]], "Zn": [[3.43, 0.65, 0.5], [5.11, 4.91, 6.07], [6.71, 7.51, 3.02], [2.32, 5.05, 8.35], [2.78, 3.69, 4.96], [1.69, 5.87, 0.91], [4.26, 9.1, 2.82], [4.62, 2.06, 3.34], [8.39, 2.39, 10.28], [9.53, 3.93, 1.98], [4.54, 7.47, 7.84], [9.93, 5.35, 9.73], [6.13, 2.26, 5.84], [8.7, 0.56, 7.42], [1.93, 0.45, 3.9], [7.15, 5.43, 0.53], [5.63, 5.02, 8.9], [3.07, 6.95, 5.41], [6.32, 2.85, 1.52], [7.24, 4.68, 4.28], [1.6, 3.1, 2.42], [10.54, 8.82, 4.04], [7.23, 10.17, 1.25], [4.56, 5.21, 2.79]]}}, "density": {"method": "The volume that VASP's r²SCAN+rVV10 gave after the learned potential's quench.", "known_error": "It was 4% from the measured density (root mean square) in 45 oxide glasses and dense films.", "g_per_cm3": 6.15}, "thermal_conductivity": {"method": "Calculated by the harmonic theory of Allen and Feldman, in r²SCAN+rVV10 without spin, by our plane-wave PAW DFT code. That relaxed the cell's atoms again at its volume, to 0.003 eV/Å, and found its force constants by perturbation theory, at 500 eV and Γ. They were interpolated to 4×4×4 wavevectors, with the long-ranged forces of the Born charges. A mode's diffusivity sums its couplings to the others by the heat flux, and we gave that sum's delta function a Gaussian's standard deviation of 1 meV, which is four spacings of the lower half of the modes. The modes have Bose–Einstein statistics, and the structure is frozen at every temperature. Anharmonicity, the long free paths of sound waves, any electrons' heat and a film's interfaces are left out.", "known_error": "It usually reads low, and it failed its check on films. For about 55 bulk oxide glasses at room temperature, it gave a median 0.8 of the measured value, and 0.65 to 1.1 for eight in ten. About a quarter of those were measured as diffusivities, which we multiplied by our own heat capacities. For 19 oxide and nitride films the median was 0.8 too, but that range was 0.5 to 1.6, and it predicted the changes between one laboratory's films no better than assuming none. In–Zn and In–Ga–Zn oxides read 0.45 to 0.75, and no oxide of Hf or Zr could be checked. Other temperatures are nearly unchecked, and the cold values can be much lower still, as Si₃N₄'s was at 100 K.", "at_300_k_w_per_m_k": 0.809, "along_x_y_and_z_at_300_k_w_per_m_k": [0.798, 0.816, 0.813], "by_temperature_w_per_m_k": {"100 K": 0.457, "150 K": 0.6, "200 K": 0.697, "250 K": 0.763, "300 K": 0.809, "400 K": 0.865, "500 K": 0.896, "600 K": 0.914}}, "dielectric_response": {"method": "Perturbation theory in r²SCAN+rVV10 by our DFT code, on a shifted 2×2×2 mesh, with the ions' part from the harmonic modes at Γ. One soft mode can dominate that part in a cell.", "known_error": "These weren't themselves checked against measurements. In 356 oxide cells both constants were a median 2% above those of a method in VASP, whose static constant erred by about 25% against measured oxides. That one was 1.6 to 1.8 times too high for five of nine films with much La or Zr, and only 0.4 to 0.6 of the four highest measured constants, those of Nb₂O₅, SrTa₂O₆, LaLuO₃ and a bismuth borate.", "electronic_dielectric_constant": 4.29, "static_dielectric_constant": 13.9, "mean_born_charges_e": {"O": -2.06, "Sn": 3.99, "Zn": 2.16}}, "run_times": ["r²SCAN+rVV10 relaxation, perturbation theory with a field and Allen–Feldman sums in our DFT code (99 atoms): 622 s on 16 vCPUs (AMD EPYC)."]}